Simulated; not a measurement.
{"formula": "Ag6MnCl12", "space_group": "R-3", "property": "magnetic ground state among collinear orders", "method": {"name": "r²SCAN+U+rVV10 (U = 1.7 eV on Mn)", "program": "dft", "known_error": "On oxides and halides with a U in our tests, it told rightly whether a magnet has a net moment or is an antiferromagnet in 158 of 184, missed measured ordered moments by 0.3 μB on average, and gave an order to 10 of 11 that really have none. Its competing phases and elements may have used any of our builds. Put on one zero, their energies agreed within 0.13 meV per atom in nine of ten, but about one magnetic run in fifty ended in another state."}, "notes": ["The moments are spins alone, and a site's is that within a sphere whose radius is about 0.4 of its atom's shortest bond.", "A label such as Cl1 counts that element's sites, in the structure's order.", "The polarisation is averaged over about 0.1 eV.", "Moments that are too large can reverse the polarisation's sign, as they do in iron."], "caution": "Some of these results are doubtful; see the notes after them.", "values": {"magnetic_order": "ferromagnetic", "kind_of_order_is_decided_in_this_method": true, "net_moment_μB_per_formula_unit": 1.09, "magnetisation_T": 0.03, "site_moments_μB": {"Ag": -0.24, "Mn": 4.13, "Cl1": -0.18, "Cl2": -0.1}, "list_of_orders": [{"order": "parallel spins", "energy_meV_per_magnetic_atom": 0}, {"order": "spins opposed in 1/3 of the Mn–Mn pairs at 7.59 Å", "energy_meV_per_magnetic_atom": 49}, {"order": "spins opposed in 2/3 of the Mn–Mn pairs at 7.59 Å", "energy_meV_per_magnetic_atom": 81}, {"order": "spins opposed in half of the Mn–Mn pairs at 7.59 Å", "energy_meV_per_magnetic_atom": 99}, {"order": "spins opposed in all of the Mn–Mn pairs at 7.59 Å", "energy_meV_per_magnetic_atom": 115}]}, "structure": {"cell": {"a": 11.263, "c": 11.739}, "sites": [["Ag", "18f", 0.0321, 0.2644, 0.6642], ["Mn", "3a", 0, 0, 0], ["Cl", "18f", 0.0093, 0.1971, 0.3806], ["Cl", "18f", 0.0014, 0.1777, 0.8811]], "relaxed_in": "r²SCAN+U+rVV10 (U = 1.7 eV on Mn)", "starting_structure": "a calculated one from the Alexandria database"}, "ground_state": {"method": "r²SCAN+U+rVV10", "program": "dft", "energy_above_hull_meV_per_atom": 29}, "notes_on_the_results": {"notes": ["By their coarse meshes of k-points, the list's energies can be several meV off.", "The crystal's relaxation moved far from the starting structure.", "The crystal's strongest bonds, judged by their lengths, formed layers before its relaxation, and now form a three-dimensional network.", "The pairs that Cl bridges at over 140° are Ag–Cl–Mn at 4.84 Å (142°), all opposed.", "This is the lowest state found from 21 collinear starts. The list's distances and energies, per Mn, are from rougher runs with fewer k-points, on the structure relaxed from parallel spins. With the full k-points, and relaxed only where that promised a gain, the best other state lies 50 meV per Mn higher.", "The electrons with a U may settle in several states, and this is the lowest that a search found in this cell.", "The minority spin has a gap of 3.47 eV, with the Fermi level within 0.05 eV of its lower edge.", "The crystal comes out as a metal with its U, which suits insulators: a U favours moments, and an order of charges or orbitals that would open a gap can be missed."]}}